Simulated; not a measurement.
{"formula": "WIr3Ga2", "space_group": "P4/mmm", "property": "plasma frequency and Fermi velocity", "method": {"name": "r²SCAN", "program": "The DFT code and BoltzTraP2 26.3.1", "known_error": "In our tests on 28 metals, its plasma frequencies missed the measured ones by 13% in the median and were mostly too high, most of all in the magnets Fe and FeSn, at 1.7 and 2.6 times the measured."}, "notes": ["BoltzTraP2 interpolated the bands from 540 irreducible k-points. The sums over the Fermi surface are at 300 K, without spin–orbit coupling. The plasma frequency is Drude's, unscreened. All electrons are taken to have one mean free path λ, which isn't calculated. Correlations that make electrons heavier are left out."], "values": {"plasma_frequency_eV": 5.64, "rms_fermi_velocity_1e5_m_per_s": 7.0, "resistivity_times_mean_free_path_1e-16_ohm_m2": 11.8, "lowest_plasma_frequency_eV": 5.31, "highest_plasma_frequency_eV": 5.8, "resistivity_times_mean_free_path_along_best_axis_1e-16_ohm_m2": 11.0, "resistivity_times_mean_free_path_along_worst_axis_1e-16_ohm_m2": 13.6}, "structure": {"cell": {"a": 2.853, "c": 10.463}, "sites": [["W", "1a", 0, 0, 0], ["Ir", "1d", 0.5, 0.5, 0.5], ["Ir", "2h", 0.5, 0.5, 0.1771], ["Ga", "2g", 0, 0, 0.3415]], "relaxed_in": "r²SCAN", "starting_structure": "a calculated one from the Alexandria database"}, "ground_state": {"method": "r²SCAN", "program": "dft", "energy_above_hull_meV_per_atom": 52, "magnetic_order": "none"}, "notes_on_the_results": {"notes": ["The plasma frequency is 5.80 eV in the ab plane and 5.31 along c, with a root mean square of 5.64. On their own k-mesh, these sums have 0.35 states per eV and atom at the Fermi level.", "The resistivity times λ is 11.0 × 10⁻¹⁶ Ω m² in the ab plane and 13.6 along c, with a harmonic mean of 11.8."]}, "run_times": {"this_property": ["r²SCAN single point with band energies, 4 runs (6 atoms, 512 k-points): from 13 s (bands at 90 k-points) to 22 s (bands at 320 k-points) on 4 vCPUs (AMD EPYC), summing to 66 s.", "r²SCAN single point with band energies (6 atoms, 512 k-points, bands at 540 k-points): 5 s on 16 vCPUs (AMD EPYC).", "BoltzTraP2, band interpolation and Boltzmann transport, 3 runs (6 atoms, 8 bands): from 13 s (90 irreducible k-points) to 15 s (540 irreducible k-points) on 4 vCPUs (Intel Xeon), summing to 42 s.", "Together these used 8.5 vCPU-minutes."]}}